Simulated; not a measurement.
{"material": "amorphous Al₃₇B₃₃Si₃₀ oxide", "family": "silicate glasses and oxynitrides", "design": {"base": "Si", "second": "B", "second_percent": 33, "third": "Al", "third_percent": 37, "fourth": null, "fourth_percent": 0, "nitrogen": 0}, "nominal_atomic_percent": {"Al": 13.96, "B": 12.45, "O": 62.26, "Si": 11.32}, "method": "One cell of this glass, which learned potentials quenched from the melt and DFT then relaxed. One cell's values scatter about the glass's. Springs kept the hot anions from pairing. So fast a quench leaves more disorder than a real glass has, and the composition may really crystallise or unmix. VASP then calculated the cells in r²SCAN+rVV10 at one k-point, without spin. A cell counts as relaxed if no force is over 0.15 eV/Å. A learned potential proposes how the ions follow a strain or a field, and directions in which it slides are pinned. That can leave one cell's modulus a fifth too high. The moduli are Voigt's averages, an upper bound. Neighbours are counted within 1.32 times the cation's usual distance to its three nearest anions, and their means are over the cations. The mean bond length averages each kind of bond's median. The formation energy is from the elements' crystals and molecules, whose runs had their own cutoff and k-meshes, with no correction. The electrons' responses are plain r²SCAN's. The spectrum is of independent electrons on a finer mesh, with the empty bands raised by HSE06's shift. Tauc's line is fitted where α is 30,000 to 200,000 per cm, and no gap is given where it ends well below the cells' lowest transitions. The index is at 633 nm, from ε∞ in a finite field, with that spectrum's dispersion.", "check_against_measurements": {"summary": "Against measurements on dense films and bulk glasses of oxides and oxynitrides, this method's mean error, and its root-mean-square error in a change, were: density 1% low and 5% (45 cases); Young's modulus 18% low and 21% (29 cases); index 1% high and 3% (34 cases); dielectric constant κ 3% low and 37% (76 cases); Tauc gap 13% low and 23% (31 cases, and 1 with no value). Over amorphous materials of all sorts, they were 1% high and 2% for 50 bond lengths, and 1% high and 13% for 53 coordination numbers. No formation energy or thermal conductivity was compared.", "properties": {"density": {"bar": "met", "least_change_taken_as_resolved": "12%"}, "Young's modulus": {"bar": "missed, with an error in a change of 21% (23% among films), against a bar of 11% and 64% for predicting no change", "least_change_taken_as_resolved": "26%"}, "refractive index": {"bar": "missed, with an error in a change of 4.1% among films, against a bar of 3.5% and 19% for predicting no change", "least_change_taken_as_resolved": "7%"}, "dielectric constant κ": {"bar": "missed, with an error in a change of 37% (45% among films), against a bar of 15% and 90% for predicting no change", "least_change_taken_as_resolved": "57%"}, "Tauc gap": {"bar": "missed, with an error in a change of 23%, against a bar of 9% and 39% for predicting no change", "least_change_taken_as_resolved": "26%"}, "mean bond length": {"bar": "missed, with an error in a change of 2.7% among films, against a bar of 2% and 22% for predicting no change", "least_change_taken_as_resolved": "4%"}, "mean coordination number": {"bar": "missed, with an error in a change of 13% (15% among films), against a bar of 10% and 69% for predicting no change", "least_change_taken_as_resolved": "17%"}}}, "atoms_in_the_cell": {"Al": 14, "B": 12, "O": 61, "Si": 11}, "density_g_per_cm3": 2.153, "youngs_modulus_gpa": 57.199, "mean_coordination": 3.811, "mean_bond_length_angstrom": 1.627, "formation_energy_ev_per_atom": -2.856, "static_dielectric_constant": 4.267, "refractive_index": 1.478, "tauc_gap_ev": 6.737, "bulk_modulus_gpa": 35.963, "shear_modulus_gpa": 23.159, "electronic_dielectric_constant": 2.16, "hse06_gap_between_levels_at_gamma_ev": 6.175, "failures": [], "structure_from_the_learned_potential": {"cubic_cell_side_angstrom": 11.145, "positions_angstrom": {"Al": [[2.297, 2.995, 7.352], [0.353, 5.227, 0.31], [1.404, 4.6, 3.178], [7.777, 8.54, 2.818], [5.626, 9.471, 0.166], [8.886, 6.866, 5.051], [4.551, 3.242, 5.141], [0.721, 10.908, 2.685], [9.639, 5.539, 2.75], [2.884, 5.155, 9.509], [4.342, 5.882, 3.71], [7.106, 9.362, 5.349], [1.424, 2.416, 4.81], [2.737, 3.042, 10.84]], "B": [[6.366, 4.612, 2.54], [4.987, 8.784, 4.126], [10.392, 4.288, 5.164], [10.744, 2.938, 7.143], [4.955, 7.244, 9.994], [8.733, 10.818, 4.907], [8.105, 3.305, 1.57], [9.617, 7.066, 10.592], [6.589, 5.078, 4.893], [11.093, 0.073, 5.097], [4.554, 9.924, 6.55], [7.145, 6.821, 6.855]], "O": [[8.695, 6.038, 10.431], [5.339, 2.029, 6.052], [3.245, 6.449, 6.64], [6.818, 4.356, 9.558], [6.898, 9.895, 10.178], [5.002, 4.547, 7.684], [0.164, 9.421, 3.418], [2.075, 4.84, 11.033], [0.968, 0.743, 4.382], [9.06, 4.17, 1.95], [9.972, 3.748, 6.328], [4.58, 3.284, 3.401], [6.786, 3.772, 1.553], [4.515, 8.255, 10.703], [2.092, 4.498, 8.165], [7.413, 5.78, 5.707], [1.691, 8.015, 5.112], [6.34, 8.444, 3.82], [5.205, 5.002, 5.147], [2.854, 3.147, 5.619], [7.868, 10.837, 5.917], [4.127, 3.84, 9.939], [3.542, 2.424, 1.027], [10.759, 0.835, 1.921], [0.236, 10.136, 5.87], [5.757, 7.08, 7.105], [8.425, 9.78, 3.962], [4.937, 10.89, 7.411], [0.748, 2.356, 6.612], [0.208, 5.371, 2.124], [7.849, 6.328, 7.978], [2.021, 2.874, 3.077], [4.76, 10.625, 1.054], [10.698, 3.87, 10.807], [9.188, 8.375, 10.496], [8.692, 7.051, 3.167], [9.83, 0.487, 4.797], [10.179, 1.322, 10.517], [4.288, 7.541, 4.601], [5.493, 5.653, 2.428], [6.23, 6.829, 9.996], [3.837, 0.872, 3.164], [1.475, 2.285, 9.946], [2.182, 10.573, 1.855], [4.147, 9.438, 3.271], [8.39, 2.011, 1.226], [8.944, 10.631, 0.672], [10.432, 2.798, 8.427], [2.696, 5.602, 3.539], [3.485, 9.092, 6.696], [9.729, 5.298, 4.544], [7.793, 7.933, 6.144], [7.074, 4.499, 3.778], [5.779, 2.112, 8.624], [3.366, 1.768, 7.88], [10.879, 6.759, 10.918], [10.322, 7.748, 5.328], [4.025, 6.512, 9.099], [5.334, 9.66, 5.427], [0.374, 3.87, 4.504], [7.214, 8.796, 1.185]], "Si": [[3.103, 7.805, 5.757], [4.861, 1.382, 7.451], [9.592, 0.968, 0.84], [4.564, 6.096, 7.493], [8.152, 9.461, 11.074], [5.483, 3.642, 9.008], [0.278, 8.791, 4.894], [11.017, 2.571, 9.946], [3.546, 2.356, 2.6], [3.721, 10.64, 2.271], [7.43, 5.867, 9.461]]}}, "structure_relaxed_by_dft": {"cubic_cell_side_angstrom": 11.141, "positions_angstrom": {"Al": [[2.306, 2.986, 7.35], [0.37, 5.229, 0.319], [1.4, 4.586, 3.177], [7.773, 8.547, 2.813], [5.633, 9.456, 0.174], [8.88, 6.857, 5.039], [4.555, 3.243, 5.137], [0.717, 10.913, 2.68], [9.633, 5.546, 2.737], [2.889, 5.154, 9.51], [4.324, 5.897, 3.713], [7.093, 9.356, 5.333], [1.43, 2.411, 4.809], [2.755, 3.037, 10.84]], "B": [[6.342, 4.623, 2.519], [4.976, 8.784, 4.128], [10.383, 4.283, 5.156], [10.748, 2.95, 7.151], [4.961, 7.234, 9.995], [8.709, 10.833, 4.915], [8.085, 3.325, 1.54], [9.627, 7.068, 10.594], [6.584, 5.078, 4.884], [11.077, 0.079, 5.1], [4.553, 9.917, 6.551], [7.146, 6.822, 6.854]], "O": [[8.702, 6.041, 10.429], [5.351, 2.037, 6.052], [3.241, 6.436, 6.643], [6.837, 4.347, 9.555], [6.886, 9.877, 10.157], [5.016, 4.538, 7.685], [0.164, 9.424, 3.418], [2.093, 4.831, 11.042], [0.957, 0.745, 4.378], [9.03, 4.21, 1.911], [9.975, 3.767, 6.336], [4.591, 3.27, 3.401], [6.758, 3.775, 1.533], [4.518, 8.239, 10.715], [2.109, 4.489, 8.163], [7.414, 5.776, 5.701], [1.691, 8.017, 5.116], [6.331, 8.442, 3.806], [5.198, 5.003, 5.143], [2.862, 3.134, 5.619], [7.828, 10.842, 5.916], [4.134, 3.837, 9.935], [3.551, 2.394, 1.026], [10.731, 0.836, 1.936], [0.218, 10.131, 5.865], [5.753, 7.072, 7.099], [8.413, 9.788, 3.959], [4.938, 10.884, 7.408], [0.754, 2.361, 6.611], [0.207, 5.363, 2.126], [7.857, 6.335, 7.976], [2.029, 2.87, 3.076], [4.779, 10.611, 1.075], [10.717, 3.863, 10.826], [9.195, 8.376, 10.504], [8.692, 7.057, 3.16], [9.811, 0.503, 4.821], [10.191, 1.315, 10.516], [4.281, 7.533, 4.609], [5.458, 5.658, 2.42], [6.235, 6.815, 9.989], [3.839, 0.862, 3.178], [1.491, 2.281, 9.948], [2.178, 10.591, 1.848], [4.115, 9.423, 3.278], [8.384, 2.03, 1.205], [8.918, 10.641, 0.669], [10.446, 2.81, 8.436], [2.683, 5.587, 3.566], [3.485, 9.081, 6.703], [9.716, 5.287, 4.525], [7.788, 7.934, 6.13], [7.062, 4.52, 3.754], [5.788, 2.1, 8.629], [3.376, 1.763, 7.875], [10.893, 6.755, 10.915], [10.322, 7.727, 5.321], [4.03, 6.5, 9.096], [5.323, 9.657, 5.415], [0.372, 3.856, 4.496], [7.209, 8.794, 1.177]], "Si": [[3.098, 7.794, 5.767], [4.876, 1.378, 7.449], [9.579, 0.976, 0.836], [4.566, 6.084, 7.488], [8.147, 9.463, 11.056], [5.498, 3.632, 9.011], [0.275, 8.785, 4.895], [11.028, 2.568, 9.951], [3.556, 2.344, 2.601], [3.718, 10.631, 2.275], [7.441, 5.862, 9.459]]}}, "run_times": ["melt and quench on the learned potential PET-MAD-S 1.6 (with VASP's single points, to correct its pressure), 6 runs (98 to 101 atoms): 4,633 to 8,493 s each on 4 vCPUs (AMD EPYC).", "r²SCAN+rVV10 relaxation in VASP, 6 runs (98 to 101 atoms): 257 to 390 s each on 16 vCPUs (AMD EPYC, Intel Xeon).", "r²SCAN response to a field in VASP, 4 runs (98 to 101 atoms): 736 to 2,237 s each on 16 vCPUs (AMD EPYC, Intel Xeon).", "r²SCAN response to a field in VASP (again, by damped steps, as the Born charges had missed their sum rule), 3 runs (98 to 101 atoms): 1,386 to 2,774 s each on 16 vCPUs (AMD EPYC, Intel Xeon).", "r²SCAN+rVV10 force constants in VASP, 4 runs (98 to 101 atoms): 601 to 829 s each on 16 vCPUs (AMD EPYC, Intel Xeon).", "r²SCAN+rVV10 elastic constants in VASP, 6 runs (98 to 101 atoms): 724 to 1,441 s each on 16 vCPUs (AMD EPYC).", "HSE06 levels in VASP, 4 runs (98 to 101 atoms): 103 to 296 s each on 16 vCPUs (AMD EPYC, Intel Xeon).", "r²SCAN optical spectrum in VASP, 4 runs (98 to 101 atoms): 451 to 568 s each on 16 vCPUs (AMD EPYC, Intel Xeon)."]}